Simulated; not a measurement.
{"formula": "ZrNiSn", "space_group": "F-43m", "property": "the gap in a hybrid whose share of exact exchange follows the crystal's screening", "method": {"name": "a dielectric-dependent hybrid, starting from the crystal as relaxed in r²SCAN", "program": "dft", "run_in": "DD-r²SCANH with spin–orbit coupling", "in_general": "DD-r²SCANH is r²SCAN with a share 1/ε∞ of exact exchange at every range. Elements beyond Ni bring spin–orbit coupling, except beside some lanthanides. Zero-point motion, narrowing wide gaps by up to 1 eV, is omitted. Allowing for both, over 39 solids (Riemelmoser et al., 2026, Nat. Commun. 17, 8323) its mean error was 0.1 eV for gaps under 4.5 eV and 0.4 above. HSE06 rivals it only below 2 eV. The DFT code gives the permittivity and the levels, and our own scripts find the band edges among them.", "caveats": ["This hybrid has no fitted number, but its authors chose r²SCAN as its base by agreement with measured band gaps, and this crystal may have been among those compared."]}, "notes": ["The DFT code calculated the crystal as relaxed in r²SCAN, with no atom moved, in the dielectric-dependent hybrid DD-r²SCANH, which here is r²SCAN with 5.2% exact exchange at every range.", "That share is the inverse of the electronic permittivity, which by perturbation theory in r²SCAN is 19.3."], "values": {"band_gap_by_DD-r²SCANH_in_eV": 0.75, "excess_of_the_least_direct_gap_over_the_band_gap_by_DD-r²SCANH_in_eV": 0.47, "electronic_permittivity_by_r²SCAN": 19.32}, "structure": {"cell": {"a": 6.114}, "sites": [["Zr", "4a", 0, 0, 0], ["Ni", "4c", 0.25, 0.25, 0.25], ["Sn", "4b", 0.5, 0.5, 0.5]], "relaxed_in": "r²SCAN", "starting_structure": "a calculated one from the Materials Project"}, "notes_on_the_results": {"notes": ["Band gap in DD-r²SCANH, with spin–orbit coupling: 0.75 eV, indirect, from Γ to X. The least direct gap is 1.22 eV, at X. Without the coupling the band gap is the same."]}, "run_times": {"this_calculation": ["r²SCAN DFPT permittivity and Born charges with their ground state (3 atoms, 7×7×7 k-mesh, 8×8×8 k-mesh for the field's response in a reduced basis): 83 s on 4 vCPUs (AMD EPYC).", "r²SCAN-based global hybrid single point (3 atoms, 7×7×7 k-mesh): 7 s on 16 vCPUs (AMD EPYC).", "r²SCAN-based global hybrid single point with band energies (3 atoms, 7×7×7 k-mesh, bands at 2 k-points): 29 s on 16 vCPUs (AMD EPYC).", "r²SCAN+SOC single point with band energies (3 atoms, 6×6×6 k-mesh, with a search for the band edges over many further k-points): 35 s on 4 vCPUs (AMD EPYC).", "r²SCAN-based global hybrid+SOC single point (3 atoms, 7×7×7 k-mesh): 60 s on 16 vCPUs (AMD EPYC).", "r²SCAN-based global hybrid+SOC single point with band energies (3 atoms, 7×7×7 k-mesh, bands at 1 k-point): 92 s on 16 vCPUs (Intel Xeon).", "Together these used 58 vCPU-minutes."]}}